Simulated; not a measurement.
{"formula": "Sc12Co6Te", "space_group": "Im-3", "property": "magnetic ground state among collinear orders", "method": {"name": "r²SCAN", "program": "dft", "known_error": "On metals of V to Ni other than oxides and halides in our tests, it told rightly whether a magnet has a net moment or is an antiferromagnet in 82 of 96, made strong magnets' net moments 14% too large on average, and gave moments to 13 of 22 that have no magnetic order. Its competing phases and elements may have used any of our builds. Put on one zero, their energies agreed within 0.13 meV per atom in nine of ten, but about one magnetic run in fifty ended in another state."}, "notes": ["The moments are spins alone, and a site's is that within a sphere whose radius is about 0.4 of its atom's shortest bond.", "The values with spin–orbit coupling rest on a further run, with no atom moved and the spins started along c. All the others leave it out.", "The polarisation is averaged over about 0.1 eV.", "Moments that are too large can reverse the polarisation's sign, as they do in iron.", "In our tests r²SCAN made most magnetic metals' net moments too large, a few by over half. A weak moment can be several times too large, and even a large one may not be real."], "caution": "Some of these results are doubtful; see the notes after them.", "structure": {"cell": {"a": 9.003}, "sites": [["Sc", "24g", 0, 0.2012, 0.3007], ["Co", "12e", 0.1192, 0, 0.5], ["Te", "2a", 0, 0, 0]], "relaxed_in": "r²SCAN", "starting_structure": "a calculated one from the Alexandria database"}, "values": {"magnetic_order": "ferromagnetic", "kind_of_order_is_decided_in_this_method": true, "net_moment_μB_per_formula_unit": 1.08, "magnetisation_T": 0.034, "site_moments_μB": {"Sc": -0.08, "Co": 0.55}, "spin_polarisation_at_fermi_level_percent": 42, "with_spin_orbit": {"sizes_of_spin_moments_μB": {"Co": 0.48}, "net_spin_moment_μB_per_formula_unit": 0.73}, "without_it_on_the_same_k_points": {"sizes_of_spin_moments_μB": {"Co": 0.49}, "net_spin_moment_μB_per_formula_unit": 0.73}, "list_of_orders": [{"order": "parallel spins", "energy_meV_per_magnetic_atom": 0}, {"order": "spins opposed in 1/3 of the Co–Co pairs at 3.59 Å", "energy_meV_per_magnetic_atom": 6.6}, {"order": "spins opposed in all of the Co–Co pairs at 3.59 Å (0.4 μB on Co)", "energy_meV_per_magnetic_atom": 7.4}, {"order": "no moments", "energy_meV_per_magnetic_atom": 14.4}]}, "ground_state": {"method": "r²SCAN", "program": "dft", "energy_above_hull_meV_per_atom": 53}, "notes_on_the_results": {"notes": ["By their coarse meshes of k-points, the list's energies can be several meV off.", "This is the lowest state found from seven collinear starts. The list's distances and energies, per Co, are from rougher runs with fewer k-points, on the structure relaxed from parallel spins. With the two compared states relaxed and with the full k-points, the best other state lies 5.9 meV per Co higher.", "Its states at the Fermi level have no value with spin–orbit coupling, since the ground state and the further runs with it and without it don't all have the same net moment, which may or may not be the coupling's doing."]}}